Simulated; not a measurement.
{"formula": "C13H15NOS2", "space_group": "P2_1", "property": "band gap", "method": {"name": "HSE06, without phonons or spin–orbit coupling, but for the values that name the coupling", "program": "dft", "known_error": ""}, "notes": ["HSE06's band edges were sought on its k-mesh, at points where the ground state's bands lie at or near their edges, and where its own levels pointed to a narrower gap. So a place that symmetry doesn't fix is usually taken from those bands, and is only rough.", "Coordinates of k are in the reciprocal axes of the conventional cell."], "structure": {"cell": {"a": 8.83, "b": 6.921, "c": 10.094, "beta": 96.42}, "sites": [["C", "2a", 0.0322, 0, 0.3357], ["C", "2a", 0.0746, 0.347, 0.7242], ["C", "2a", 0.1634, 0.0316, 0.2526], ["C", "2a", 0.1839, 0.7739, 0.905], ["C", "2a", 0.2181, 0.6383, 1.0053], ["C", "2a", 0.2377, 0.9469, 0.6975], ["C", "2a", 0.2665, 0.3766, 0.5571], ["C", "2a", 0.2793, 0.799, 0.8046], ["C", "2a", 0.3043, 0.1466, 0.7381], ["C", "2a", 0.3512, 0.5301, 1.009], ["C", "2a", 0.4125, 0.6893, 0.8094], ["C", "2a", 0.4499, 0.5584, 0.9127], ["C", "2a", 0.4663, 0.1711, 0.703], ["H", "2a", 0.0313, 0.633, 0.6519], ["H", "2a", 0.0731, 0.9554, 0.4374], ["H", "2a", 0.0811, 0.8604, 0.9032], ["H", "2a", 0.1138, 0.9596, 0.6803], ["H", "2a", 0.1219, 0.0732, 0.1506], ["H", "2a", 0.1411, 0.6192, 0.0804], ["H", "2a", 0.2374, 0.1458, 0.2974], ["H", "2a", 0.23, 0.8995, 0.2475], ["H", "2a", 0.2784, 0.9031, 0.6035], ["H", "2a", 0.3005, 0.1685, 0.8446], ["H", "2a", 0.378, 0.4233, 0.0865], ["H", "2a", 0.4439, -0.022, 0.0814], ["H", "2a", 0.4869, 0.7047, 0.7313], ["H", "2a", 0.4644, 0.7629, 0.2269], ["H", "2a", 0.4759, 0.5333, 0.3039], ["O", "2a", 0.0493, 0.2547, 0.8216], ["N", "2a", 0.2111, 0.3028, 0.6683], ["S", "2a", 0.1884, 0.527, 0.4412], ["S", "2a", 0.4467, 0.285, 0.5412]], "relaxed_in": "r²SCAN+rVV10", "starting_structure": "a measured one from the Crystallography Open Database"}, "values": {"band_gap_eV": 3.85, "gap_type": "indirect, but nearly direct", "valence_top_at": "near k = (0.2, 0, 0.36)", "conduction_bottom_at": "near k = (0, 0.33, 0)", "least_direct_gap_eV": 3.88, "least_direct_gap_at": "near k = (0, 0.22, 0.44)", "band_gap_with_spin_orbit_eV": 3.84}, "ground_state": {"method": "r²SCAN+rVV10", "program": "dft", "energy_above_hull_meV_per_atom": 151, "band_gap_eV": 2.97, "magnetic_order": "none"}, "notes_on_the_results": {"notes": ["The gap with spin–orbit coupling is HSE06's, less the 0.01 eV that the coupling takes from the gap in r²SCAN on this structure.", "The remaining notes are on the crystal's structure and ground state.", "Its volume ends 9% smaller than in the measured structure from which it began. The calculation leaves out thermal and zero-point expansion."]}, "run_times": {"this_property": ["HSE06 single point with band energies (64 atoms, 18 k-points, bands at 8 k-points): 47 s on 32 vCPUs (Intel Xeon).", "r²SCAN single point, 2 runs (64 atoms): 8 s (18 k-points) and 33 s (72 k-points) on 16 vCPUs (AMD EPYC).", "r²SCAN single point with band energies, 2 runs (64 atoms, 18 k-points): 23 s (bands at 70 k-points) and 27 s (bands at 27 k-points) on 16 vCPUs.", "r²SCAN+SOC single point with band energies (64 atoms, 18 k-points, with a search for the band edges over many further k-points): 2.9 min on 16 vCPUs (Intel Xeon).", "Together these used 95 vCPU-minutes.", "Of these, the runs added for a study of the band edges with spin–orbit coupling (methods run: r²SCAN, r²SCAN+SOC) used 70 vCPU-minutes.", "A calculation may also rest on runs that weren't added for it."]}}